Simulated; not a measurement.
{"material": "MoNi₄ on GaN(0001)", "family": "contacts to nitride semiconductors", "design": {"semiconductor": "GaN", "face": "(0001)", "contact": "MoNi4"}, "name": "MoNi₄ on GaN(0001)", "semiconductor": "GaN", "semiconductor_face": "(0001)", "contact": "MoNi4", "contact_structure": "relaxed from COD 1523776", "contact_space_group": "I4/m", "spin": "none, so any magnetic order is left out", "terminating_element": null, "segregated_element": null, "method": "Periodic cells of alternating semiconductor and contact, each with two interfaces and its own orientation of the contact, which takes the strain. The learned potential PET-MAD chose each cell's endings and arrangement. Our DFT code then relaxed all but the semiconductor's middle in r²SCAN (PAW, 480 eV). A barrier joins r²SCAN's Fermi level to the bulk's HSE06 band edges through the electrostatic potential in that middle, with spin–orbit coupling in the valence edge. It is the named face's, and the interface energy is the mean of that face's and the opposite one's. The interface energy is against the bulk semiconductor and the strained contact, whose strain energy is the learned potential's, at the chemical potentials given, which are in the middle of any range that is left free, and against the pure element for any added atoms. That with no reservoir has each cell at the potentials that favour it least, of those that the two crystals allow. A relaxation has settled once its forces are under 0.12 eV/Å and the next step promises under 0.03 eV, or once they are under 0.35 eV/Å and two steps have gained under 0.03 eV.", "check_against_measurements": {"summary": "This method failed its comparison with measurements on such contacts. Against published electron barriers of 13 contacts on GaN and AlN, it was 1.16 eV off (root mean square), though studies of n-type and p-type layers differ by more than that among themselves. Within one study, the difference between two contacts was 1.00 eV off, which is worse than the 0.42 eV of predicting none. AlGaN₂, BN, most compounds and interface energies are unchecked. That comparison came before the search was made to favour stoichiometric faces, and a rerun of most of its cases was still worse than predicting none. The calculated gaps of GaN and AlN are 3.15 and 5.61 eV, against a measured 3.43 (Liu et al., MRS Proceedings) and 6.02 (Physical Review B 82, 075208, 2010). So these values are this method's, and aren't known to be a real contact's.", "properties": {}}, "notes": ["on this polar face the barrier is rough, as the potential's slope in the semiconductor's middle is followed in a straight line to the face", "every interface is clean and at 0 K; the search lets the outer 3 to 4 Å of each crystal mix, which for a reactive metal can take up most or all of the contact, as that may be only 11 Å thick", "the search is short and can miss the lowest arrangement, and the barriers have no image lowering or band bending", "the k-mesh is shifted to leave out the zone's centre, so states at a band's very edge aren't sampled; a negative barrier means that the Fermi level lies in the band, and its size is rough", "VASP supplied the band edges' small steps from the k-mesh to the true extrema, and the spin–orbit shift", "in choosing the cells, any more or less N than a stoichiometric face has was priced at whichever end of the semiconductor's range of chemical potentials favours it least", "the search could add or remove outer atoms, so the element that meets the contact needn't be the one that usually ends this face"], "electron_barrier_eV": 1.26, "hole_barrier_eV": 1.89, "hse06_band_gap_eV": 3.15, "interface_energy_J_per_m2": 2.08, "interface_energy_with_no_reservoir_J_per_m2": 2.08, "values_are": "means over the cells", "cells_without_a_result": 0, "barrier_standard_error_eV": 0.19, "barrier_standard_error_is": "from the 0.27 eV by which such a contact's cells usually scatter", "chemical_potentials_against_the_elements_eV": {"Ga": -0.65, "N": -0.65, "Mo": -0.09, "Ni": -0.02}, "cells": [{"contact_face": "(101)", "contact_strains_percent": [-2.6, -4.5], "area_angstrom2": 35.2, "formula": "Ga36Mo8N36Ni32", "electron_barrier_eV": 1.18, "hole_barrier_eV": 1.97, "interface_energy_J_per_m2": 2.09, "rough_electron_barrier_at_the_opposite_face_eV": 0.93, "k_mesh": [6, 4, 1], "largest_force_eV_per_angstrom": 0.089, "relaxation_settled": true, "thickest_mixed_layer_angstrom": 0.0, "contact_atoms": 40, "contact_atoms_over_3.6_angstrom_from_the_semiconductors": 27, "structure_from_the_learned_potential": {"lattice_angstrom": [[0.0, 5.523, 0.0], [-6.377, 0.0, 0.0], [1.081, -0.51, 36.362]], "species": ["Ni", "Ni", "Ni", "Ni", "Ni", "Ni", "Ni", "Ni", "Mo", "Mo", "Ni", "N", "N", "N", "N", "Ga", "Ga", "Ga", "Ga", "N", "N", "N", "N", "Ga", "Ga", "Ga", "Ga", "N", "N", "N", "N", "Ga", "Ga", "Ga", "Ga", "N", "N", "N", "N", "Ga", "Ga", "Ga", "Ga", "N", "N", "N", "N", "Ga", "Ga", "Ga", "Ga", "N", "N", "N", "N", "Ga", "Ga", "Ga", "Ga", "N", "N", "N", "N", "Ga", "Ga", "Ga", "Ga", "N", "N", "N", "N", "Ga", "Ga", "Ga", "Ga", "N", "N", "N", "N", "Ga", "Ga", "Ga", "Ga", "Ni", "Ni", "Ni", "Ni", "Ni", "Ni", "Ni", "Mo", "Mo", "Ni", "Ni", "Ni", "Ni", "Ni", "Ni", "Ni", "Ni", "Mo", "Mo", "Ni", "Ni", "Ni", "Ni", "Ni", "Ni", "Ni", "Ni", "Mo", "Mo"], "cartesian_positions_angstrom": [[-0.363, 3.29, -15.167], [-3.545, 0.522, -15.158], [-4.501, 3.877, -14.509], [-1.291, 1.072, -14.433], [-5.408, 1.614, -13.926], [-2.145, 4.423, -13.879], [-3.13, 2.195, -13.374], [-6.347, 5.192, -12.709], [-0.928, 2.774, -12.684], [-3.898, 0.004, -12.695], [-4.912, 3.232, -12.28], [-3.244, 0.008, -10.757], [-1.521, 2.743, -10.747], [-0.012, 5.513, -10.724], [-4.762, 2.774, -10.498], [-1.607, 4.623, -10.131], [-3.147, 1.854, -10.096], [-6.332, 1.783, -10.011], [-4.834, 4.62, -9.968], [-1.605, 4.602, -8.155], [-3.162, 1.836, -8.131], [-0.001, 1.83, -8.077], [-4.786, 4.621, -8.048], [-4.765, 2.753, -7.466], [-1.591, 2.771, -7.466], [-3.176, 0.009, -7.455], [-0.022, 5.517, -7.437], [-3.183, 0.002, -5.511], [-4.776, 2.757, -5.516], [-0.007, -0.003, -5.5], [-1.593, 2.767, -5.518], [-4.78, 4.6, -4.869], [0.002, 1.844, -4.867], [-1.597, 4.601, -4.858], [-3.184, 1.843, -4.864], [-4.783, 4.602, -2.917], [0.0, 1.841, -2.917], [-1.594, 4.602, -2.917], [-3.188, 1.841, -2.917], [-3.188, 0.0, -2.277], [-4.783, 2.761, -2.277], [0.0, 0.0, -2.277], [-1.594, 2.761, -2.277], [-3.188, 0.0, -0.32], [-4.783, 2.761, -0.32], [0.0, 0.0, -0.32], [-1.594, 2.761, -0.32], [-4.783, 4.602, 0.32], [0.0, 1.841, 0.32], [-1.594, 4.602, 0.32], [-3.188, 1.841, 0.32], [-4.783, 4.602, 2.277], [0.0, 1.841, 2.277], [-1.594, 4.602, 2.277], [-3.188, 1.841, 2.277], [-3.188, 0.0, 2.917], [-4.783, 2.761, 2.917], [0.0, 0.0, 2.917], [-1.594, 2.761, 2.917], [-3.19, -0.001, 4.873], [-4.785, 2.762, 4.878], [0.001, -0.001, 4.875], [-1.597, 2.759, 4.876], [-4.781, 4.604, 5.507], [-0.002, 1.84, 5.505], [-1.595, 4.603, 5.499], [-3.191, 1.838, 5.506], [-1.593, 4.602, 7.456], [-3.197, 1.834, 7.467], [-4.779, 4.608, 7.472], [-0.006, 1.838, 7.47], [-4.788, 2.767, 8.081], [-1.606, 2.767, 8.077], [-0.005, 5.515, 8.091], [-3.176, 5.516, 8.106], [-1.621, 2.756, 10.029], [-4.797, 2.782, 10.04], [-3.145, 5.505, 10.069], [-0.021, 5.503, 10.066], [-0.076, 1.835, 10.651], [-3.175, 1.806, 10.693], [-4.753, 4.678, 10.748], [-1.572, 4.569, 10.848], [-4.874, 2.756, 12.134], [-5.827, 0.541, 12.646], [-2.601, 3.327, 12.708], [-3.477, 1.099, 13.174], [-0.353, 3.932, 13.169], [-4.423, 4.465, 13.8], [-1.225, 1.707, 13.787], [-2.101, 5.007, 14.406], [-5.296, 2.216, 14.436], [-6.198, 5.532, 15.048], [-3.005, 2.768, 15.07], [-0.736, 3.319, 15.688], [-3.929, 0.554, 15.69], [-4.82, 3.905, 16.267], [-1.629, 1.141, 16.266], [-2.55, 4.453, 16.886], [-5.743, 1.685, 16.924], [-0.252, 4.992, 17.515], [-3.445, 2.233, 17.523], [-1.148, 2.78, 18.134], [-4.334, 0.012, 18.152], [-5.256, 3.326, 18.756], [-2.064, 0.562, 18.755], [-2.969, 3.907, 19.363], [-6.154, 1.139, 19.366], [-0.693, 4.453, 19.996], [-3.881, 1.685, 19.989], [-4.8, 4.994, 20.634], [-1.588, 2.234, 20.581]]}, "structure_relaxed_in_r2scan": {"lattice_angstrom": [[0.0, 5.523, 0.0], [-6.377, 0.0, 0.0], [1.123, -0.499, 36.405]], "species": ["Ni", "Ni", "Ni", "Ni", "Ni", "Ni", "Ni", "Ni", "Mo", "Mo", "Ni", "N", "N", "N", "N", "Ga", "Ga", "Ga", "Ga", "N", "N", "N", "N", "Ga", "Ga", "Ga", "Ga", "N", "N", "N", "N", "Ga", "Ga", "Ga", "Ga", "N", "N", "N", "N", "Ga", "Ga", "Ga", "Ga", "N", "N", "N", "N", "Ga", "Ga", "Ga", "Ga", "N", "N", "N", "N", "Ga", "Ga", "Ga", "Ga", "N", "N", "N", "N", "Ga", "Ga", "Ga", "Ga", "N", "N", "N", "N", "Ga", "Ga", "Ga", "Ga", "N", "N", "N", "N", "Ga", "Ga", "Ga", "Ga", "Ni", "Ni", "Ni", "Ni", "Ni", "Ni", "Ni", "Mo", "Mo", "Ni", "Ni", "Ni", "Ni", "Ni", "Ni", "Ni", "Ni", "Mo", "Mo", "Ni", "Ni", "Ni", "Ni", "Ni", "Ni", "Ni", "Ni", "Mo", "Mo"], "cartesian_positions_angstrom": [[-0.373, 3.319, -15.143], [-3.569, 0.567, -15.152], [-4.52, 3.932, -14.506], [-1.316, 1.118, -14.405], [-5.433, 1.628, -13.916], [-2.164, 4.448, -13.886], [-3.188, 2.252, -13.407], [-6.36, 5.195, -12.713], [-0.965, 2.816, -12.669], [-3.873, 0.041, -12.696], [-4.932, 3.278, -12.294], [-3.235, 0.017, -10.746], [-1.522, 2.744, -10.737], [-0.01, 5.508, -10.727], [-4.764, 2.772, -10.519], [-1.607, 4.627, -10.129], [-3.151, 1.855, -10.087], [-6.329, 1.783, -10.022], [-4.83, 4.617, -9.983], [-1.603, 4.596, -8.144], [-3.165, 1.833, -8.118], [0.0, 1.824, -8.079], [-4.783, 4.614, -8.052], [-4.767, 2.75, -7.468], [-1.59, 2.764, -7.466], [-3.175, 0.002, -7.455], [-0.019, 5.511, -7.441], [-3.183, 0.001, -5.507], [-4.777, 2.757, -5.514], [-0.006, -0.004, -5.499], [-1.592, 2.765, -5.514], [-4.78, 4.6, -4.871], [0.002, 1.842, -4.869], [-1.596, 4.6, -4.86], [-3.184, 1.842, -4.867], [-4.783, 4.602, -2.917], [0.0, 1.841, -2.917], [-1.594, 4.602, -2.917], [-3.188, 1.841, -2.917], [-3.188, 0.0, -2.277], [-4.783, 2.761, -2.277], [0.0, 0.0, -2.277], [-1.594, 2.761, -2.277], [-3.188, 0.0, -0.32], [-4.783, 2.761, -0.32], [0.0, 0.0, -0.32], [-1.594, 2.761, -0.32], [-4.783, 4.602, 0.32], [0.0, 1.841, 0.32], [-1.594, 4.602, 0.32], [-3.188, 1.841, 0.32], [-4.783, 4.602, 2.277], [0.0, 1.841, 2.277], [-1.594, 4.602, 2.277], [-3.188, 1.841, 2.277], [-3.188, 0.0, 2.917], [-4.783, 2.761, 2.917], [0.0, 0.0, 2.917], [-1.594, 2.761, 2.917], [-3.189, -0.011, 4.867], [-4.784, 2.752, 4.872], [0.001, -0.012, 4.871], [-1.597, 2.748, 4.871], [-4.78, 4.593, 5.507], [-0.001, 1.829, 5.506], [-1.596, 4.591, 5.5], [-3.192, 1.826, 5.506], [-1.596, 4.576, 7.45], [-3.198, 1.81, 7.46], [-4.775, 4.584, 7.463], [-0.003, 1.814, 7.464], [-4.785, 2.744, 8.087], [-1.608, 2.737, 8.08], [-0.004, 5.484, 8.088], [-3.175, 5.493, 8.118], [-1.615, 2.707, 10.019], [-4.788, 2.747, 10.037], [-3.14, 5.474, 10.076], [-0.018, 5.454, 10.045], [-0.061, 1.783, 10.637], [-3.174, 1.779, 10.732], [-4.752, 4.645, 10.757], [-1.561, 4.512, 10.844], [-4.93, 2.756, 12.169], [-5.842, 0.56, 12.674], [-2.642, 3.353, 12.716], [-3.49, 1.12, 13.186], [-0.388, 3.979, 13.192], [-4.434, 4.512, 13.767], [-1.234, 1.734, 13.769], [-2.135, 5.038, 14.47], [-5.325, 2.25, 14.477], [-6.206, 5.556, 15.072], [-3.013, 2.791, 15.082], [-0.745, 3.357, 15.699], [-3.941, 0.599, 15.711], [-4.816, 3.932, 16.275], [-1.626, 1.167, 16.294], [-2.545, 4.497, 16.913], [-5.735, 1.728, 16.963], [-0.24, 5.029, 17.548], [-3.439, 2.276, 17.554], [-1.145, 2.831, 18.163], [-4.328, 0.052, 18.183], [-5.245, 3.38, 18.798], [-2.048, 0.619, 18.79], [-2.957, 3.941, 19.401], [-6.139, 1.167, 19.411], [-0.681, 4.498, 20.039], [-3.859, 1.735, 20.031], [-4.787, 5.042, 20.679], [-1.553, 2.28, 20.615]]}}, {"contact_face": "(110)", "contact_strains_percent": [-1.0, -5.5], "area_angstrom2": 52.8, "formula": "Ga54Mo12N54Ni44", "electron_barrier_eV": 1.35, "hole_barrier_eV": 1.8, "interface_energy_J_per_m2": 2.06, "rough_electron_barrier_at_the_opposite_face_eV": 1.25, "k_mesh": [4, 4, 1], "largest_force_eV_per_angstrom": 0.069, "relaxation_settled": true, "thickest_mixed_layer_angstrom": 0.0, "contact_atoms": 56, "contact_atoms_over_3.6_angstrom_from_the_semiconductors": 36, "structure_from_the_learned_potential": {"lattice_angstrom": [[-6.377, 0.0, 0.0], [1.594, -8.284, 0.0], [0.81, -1.585, 35.841]], "species": ["Ni", "Ni", "Ni", "Ni", "Mo", "Mo", "Mo", "Mo", "Ni", "Ni", "Ni", "Ni", "Ni", "N", "N", "N", "N", "N", "N", "Ga", "Ga", "Ga", "Ga", "Ga", "Ga", "N", "N", "N", "N", "N", "N", "Ga", "Ga", "Ga", "Ga", "Ga", "Ga", "N", "N", "N", "N", "N", "N", "Ga", "Ga", "Ga", "Ga", "Ga", "Ga", "N", "N", "N", "N", "N", "N", "Ga", "Ga", "Ga", "Ga", "Ga", "Ga", "N", "N", "N", "N", "N", "N", "Ga", "Ga", "Ga", "Ga", "Ga", "Ga", "N", "N", "N", "N", "N", "N", "Ga", "Ga", "Ga", "Ga", "Ga", "Ga", "N", "N", "N", "N", "N", "N", "Ga", "Ga", "Ga", "Ga", "Ga", "Ga", "N", "N", "N", "N", "N", "N", "Ga", "Ga", "Ga", "Ga", "Ga", "Ga", "N", "N", "N", "N", "N", "N", "Ga", "Ga", "Ga", "Ga", "Ga", "Ga", "Ni", "Ni", "Ni", "Ni", "Ni", "Ni", "Ni", "Mo", "Mo", "Mo", "Mo", "Ni", "Ni", "Ni", "Ni", "Ni", "Ni", "Ni", "Ni", "Ni", "Ni", "Ni", "Ni", "Ni", "Ni", "Ni", "Ni", "Mo", "Mo", "Mo", "Mo", "Ni", "Ni", "Ni", "Ni", "Ni", "Ni", "Ni", "Ni", "Ni", "Ni", "Ni", "Ni"], "cartesian_positions_angstrom": [[-2.684, -7.553, -14.513], [-0.357, -1.422, -14.357], [-2.98, -3.666, -14.062], [-5.116, -5.636, -13.852], [-0.677, -3.568, -13.18], [-0.247, -7.739, -13.818], [-4.465, -1.555, -13.531], [-3.019, -5.736, -12.728], [-2.14, -1.765, -12.674], [-4.441, -7.92, -12.685], [-4.779, -3.625, -12.38], [-0.474, -5.758, -12.266], [-1.98, -7.975, -12.239], [-3.182, -5.514, -10.719], [-1.549, -2.748, -10.911], [-4.768, -2.804, -10.669], [-4.741, -8.24, -10.773], [-0.037, -5.54, -10.492], [-3.188, -0.008, -10.485], [-3.12, -3.635, -10.112], [-0.007, -3.664, -10.05], [-4.788, -6.454, -10.049], [-4.818, -0.956, -10.075], [-1.523, -0.912, -10.133], [-1.622, -6.451, -9.925], [-3.163, -3.672, -8.142], [-0.007, -3.671, -8.098], [-4.774, -6.437, -8.092], [-4.794, -0.932, -8.107], [-1.57, -0.926, -8.143], [-1.613, -6.441, -8.013], [-3.183, -0.028, -7.474], [-4.774, -2.764, -7.476], [0.003, -5.515, -7.451], [-1.587, -2.748, -7.456], [-4.777, -8.284, -7.458], [-3.2, -5.5, -7.436], [-3.192, -5.511, -5.495], [-4.778, -2.766, -5.52], [0.003, -5.519, -5.502], [-1.594, -2.758, -5.509], [-3.186, -0.008, -5.516], [0.0, 0.001, -5.508], [-4.784, -6.44, -4.864], [0.004, -3.679, -4.868], [-1.593, -6.445, -4.874], [-3.187, -3.674, -4.862], [-4.78, -0.923, -4.872], [-1.593, -0.918, -4.865], [-4.783, -6.443, -2.917], [0.0, -3.682, -2.917], [-1.594, -6.443, -2.917], [-3.188, -3.682, -2.917], [-4.783, -0.92, -2.917], [-1.594, -0.92, -2.917], [-3.188, -5.522, -2.277], [-4.783, -2.761, -2.277], [0.0, -5.522, -2.277], [-1.594, -2.761, -2.277], [-3.188, 0.0, -2.277], [0.0, 0.0, -2.277], [-3.188, -5.522, -0.32], [-4.783, -2.761, -0.32], [0.0, -5.522, -0.32], [-1.594, -2.761, -0.32], [-3.188, 0.0, -0.32], [0.0, 0.0, -0.32], [-4.783, -6.443, 0.32], [0.0, -3.682, 0.32], [-1.594, -6.443, 0.32], [-3.188, -3.682, 0.32], [-4.783, -0.92, 0.32], [-1.594, -0.92, 0.32], [-4.783, -6.443, 2.277], [0.0, -3.682, 2.277], [-1.594, -6.443, 2.277], [-3.188, -3.682, 2.277], [-4.783, -0.92, 2.277], [-1.594, -0.92, 2.277], [-3.188, -5.522, 2.917], [-4.783, -2.761, 2.917], [0.0, -5.522, 2.917], [-1.594, -2.761, 2.917], [-3.188, 0.0, 2.917], [0.0, 0.0, 2.917], [-3.19, -5.522, 4.874], [-4.785, -2.761, 4.87], [-0.007, -5.522, 4.874], [-1.598, -2.765, 4.875], [-3.19, -0.0, 4.874], [-0.001, 0.0, 4.879], [-4.787, -6.438, 5.504], [0.001, -3.68, 5.505], [-1.6, -6.444, 5.508], [-3.195, -3.682, 5.507], [-4.78, -0.924, 5.505], [-1.599, -0.922, 5.504], [-4.767, -0.931, 7.469], [-0.001, -3.68, 7.46], [-4.796, -6.443, 7.461], [-1.608, -6.444, 7.472], [-1.606, -0.92, 7.467], [-3.2, -3.679, 7.464], [-4.793, -2.767, 8.115], [-1.596, -2.77, 8.088], [-0.013, -5.516, 8.094], [-6.369, -0.008, 8.055], [-3.207, -5.515, 8.093], [-1.594, -8.276, 8.104], [-4.812, -2.765, 10.085], [-0.028, -5.515, 10.042], [0.025, -0.029, 9.993], [-1.59, -8.263, 10.113], [-3.254, -5.492, 10.049], [-1.582, -2.782, 10.025], [-3.22, -3.646, 10.767], [-4.853, -6.49, 10.686], [-0.005, -3.705, 10.813], [-1.517, -0.985, 10.68], [-1.646, -6.296, 10.738], [-4.823, -0.949, 10.769], [-1.787, -4.11, 12.655], [-4.198, -6.098, 12.896], [-1.498, -8.185, 12.123], [-3.514, -2.148, 13.0], [-5.815, -3.982, 13.291], [-1.913, -6.283, 13.623], [-5.594, -8.156, 12.83], [-1.073, -2.119, 13.801], [0.351, -6.258, 14.394], [-3.369, -8.332, 13.649], [-3.568, -4.205, 14.244], [-1.227, -4.348, 15.058], [-5.144, -2.202, 14.816], [-3.738, -6.458, 15.363], [-1.037, -8.426, 14.486], [-2.813, -2.301, 15.589], [-5.36, -4.404, 15.915], [-1.471, -6.529, 16.142], [-5.125, -8.511, 15.367], [-3.057, -4.527, 16.72], [0.809, -6.615, 16.936], [-2.813, -8.591, 16.173], [-0.552, -2.437, 16.411], [-4.626, -2.501, 17.28], [-0.792, -4.623, 17.565], [-3.252, -6.732, 17.803], [-0.546, -8.697, 16.998], [-4.869, -4.713, 18.419], [-0.939, -6.83, 18.665], [-6.227, -0.533, 17.857], [-2.331, -2.639, 18.136], [-2.585, -4.855, 19.254], [-5.031, -6.955, 19.536], [-3.919, -0.628, 18.707], [-6.406, -2.73, 18.992], [-4.11, -2.797, 19.85], [-0.319, -4.931, 20.138], [-2.7, -7.067, 20.275], [-1.63, -0.741, 19.615], [-4.429, -5.024, 20.924], [-0.435, -7.099, 21.275], [-5.669, -0.82, 20.368], [-1.854, -2.984, 20.691]]}, "structure_relaxed_in_r2scan": {"lattice_angstrom": [[-6.377, 0.0, 0.0], [1.594, -8.284, 0.0], [0.868, -1.583, 35.86]], "species": ["Ni", "Ni", "Ni", "Ni", "Mo", "Mo", "Mo", "Mo", "Ni", "Ni", "Ni", "Ni", "Ni", "N", "N", "N", "N", "N", "N", "Ga", "Ga", "Ga", "Ga", "Ga", "Ga", "N", "N", "N", "N", "N", "N", "Ga", "Ga", "Ga", "Ga", "Ga", "Ga", "N", "N", "N", "N", "N", "N", "Ga", "Ga", "Ga", "Ga", "Ga", "Ga", "N", "N", "N", "N", "N", "N", "Ga", "Ga", "Ga", "Ga", "Ga", "Ga", "N", "N", "N", "N", "N", "N", "Ga", "Ga", "Ga", "Ga", "Ga", "Ga", "N", "N", "N", "N", "N", "N", "Ga", "Ga", "Ga", "Ga", "Ga", "Ga", "N", "N", "N", "N", "N", "N", "Ga", "Ga", "Ga", "Ga", "Ga", "Ga", "N", "N", "N", "N", "N", "N", "Ga", "Ga", "Ga", "Ga", "Ga", "Ga", "N", "N", "N", "N", "N", "N", "Ga", "Ga", "Ga", "Ga", "Ga", "Ga", "Ni", "Ni", "Ni", "Ni", "Ni", "Ni", "Ni", "Mo", "Mo", "Mo", "Mo", "Ni", "Ni", "Ni", "Ni", "Ni", "Ni", "Ni", "Ni", "Ni", "Ni", "Ni", "Ni", "Ni", "Ni", "Ni", "Ni", "Mo", "Mo", "Mo", "Mo", "Ni", "Ni", "Ni", "Ni", "Ni", "Ni", "Ni", "Ni", "Ni", "Ni", "Ni", "Ni"], "cartesian_positions_angstrom": [[-2.719, -7.542, -14.526], [-0.387, -1.429, -14.33], [-2.996, -3.646, -14.064], [-5.152, -5.655, -13.833], [-0.747, -3.557, -13.127], [-0.303, -7.718, -13.864], [-4.511, -1.541, -13.562], [-3.041, -5.729, -12.735], [-2.182, -1.7, -12.671], [-4.492, -7.906, -12.688], [-4.791, -3.587, -12.393], [-0.515, -5.783, -12.274], [-2.015, -7.966, -12.246], [-3.18, -5.517, -10.712], [-1.541, -2.748, -10.916], [-4.769, -2.804, -10.668], [-4.721, -8.235, -10.752], [-0.042, -5.53, -10.506], [-3.167, -0.024, -10.511], [-3.115, -3.64, -10.116], [-0.003, -3.663, -10.048], [-4.788, -6.442, -10.05], [-4.8, -0.959, -10.074], [-1.501, -0.912, -10.127], [-1.62, -6.453, -9.935], [-3.158, -3.678, -8.141], [-0.002, -3.674, -8.093], [-4.772, -6.439, -8.088], [-4.783, -0.937, -8.106], [-1.562, -0.929, -8.14], [-1.608, -6.45, -8.018], [-3.176, -0.032, -7.474], [-4.769, -2.77, -7.476], [0.006, -5.519, -7.454], [-1.582, -2.752, -7.456], [-4.769, -8.288, -7.461], [-3.195, -5.508, -7.439], [-3.189, -5.514, -5.496], [-4.775, -2.766, -5.518], [0.004, -5.52, -5.503], [-1.591, -2.758, -5.508], [-3.181, -0.009, -5.515], [0.006, 0.0, -5.508], [-4.781, -6.442, -4.866], [0.006, -3.68, -4.87], [-1.592, -6.447, -4.875], [-3.184, -3.677, -4.863], [-4.777, -0.924, -4.873], [-1.588, -0.919, -4.866], [-4.783, -6.443, -2.917], [0.0, -3.682, -2.917], [-1.594, -6.443, -2.917], [-3.188, -3.682, -2.917], [-4.783, -0.92, -2.917], [-1.594, -0.92, -2.917], [-3.188, -5.522, -2.277], [-4.783, -2.761, -2.277], [0.0, -5.522, -2.277], [-1.594, -2.761, -2.277], [-3.188, 0.0, -2.277], [0.0, 0.0, -2.277], [-3.188, -5.522, -0.32], [-4.783, -2.761, -0.32], [0.0, -5.522, -0.32], [-1.594, -2.761, -0.32], [-3.188, 0.0, -0.32], [0.0, 0.0, -0.32], [-4.783, -6.443, 0.32], [0.0, -3.682, 0.32], [-1.594, -6.443, 0.32], [-3.188, -3.682, 0.32], [-4.783, -0.92, 0.32], [-1.594, -0.92, 0.32], [-4.783, -6.443, 2.277], [0.0, -3.682, 2.277], [-1.594, -6.443, 2.277], [-3.188, -3.682, 2.277], [-4.783, -0.92, 2.277], [-1.594, -0.92, 2.277], [-3.188, -5.522, 2.917], [-4.783, -2.761, 2.917], [0.0, -5.522, 2.917], [-1.594, -2.761, 2.917], [-3.188, 0.0, 2.917], [0.0, 0.0, 2.917], [-3.196, -5.514, 4.871], [-4.787, -2.754, 4.866], [-0.012, -5.516, 4.87], [-1.601, -2.754, 4.873], [-3.195, 0.01, 4.869], [-0.003, 0.004, 4.877], [-4.793, -6.432, 5.502], [-0.002, -3.674, 5.503], [-1.607, -6.436, 5.512], [-3.198, -3.672, 5.511], [-4.78, -0.918, 5.509], [-1.606, -0.912, 5.506], [-4.772, -0.919, 7.469], [-0.002, -3.671, 7.45], [-4.805, -6.427, 7.452], [-1.623, -6.433, 7.473], [-1.615, -0.905, 7.465], [-3.207, -3.665, 7.464], [-4.8, -2.755, 8.133], [-1.597, -2.762, 8.082], [-0.026, -5.506, 8.098], [-6.375, 0.008, 8.049], [-3.22, -5.5, 8.104], [-1.606, -8.262, 8.119], [-4.827, -2.746, 10.104], [-0.049, -5.502, 10.039], [0.018, -0.001, 9.975], [-1.607, -8.24, 10.122], [-3.277, -5.464, 10.053], [-1.584, -2.766, 10.014], [-3.221, -3.612, 10.785], [-4.875, -6.466, 10.687], [-0.016, -3.699, 10.833], [-1.522, -0.968, 10.644], [-1.674, -6.255, 10.782], [-4.849, -0.926, 10.787], [-1.8, -4.133, 12.632], [-4.206, -6.151, 12.894], [-1.462, -8.18, 12.101], [-3.375, -2.156, 13.01], [-5.841, -4.057, 13.316], [-1.908, -6.3, 13.594], [-5.565, -8.199, 12.834], [-1.029, -2.171, 13.834], [0.357, -6.317, 14.412], [-3.336, -8.355, 13.657], [-3.573, -4.238, 14.227], [-1.25, -4.38, 15.056], [-5.098, -2.238, 14.785], [-3.723, -6.477, 15.352], [-1.019, -8.458, 14.475], [-2.784, -2.321, 15.594], [-5.366, -4.435, 15.898], [-1.454, -6.549, 16.157], [-5.091, -8.53, 15.364], [-3.06, -4.542, 16.717], [0.83, -6.637, 16.948], [-2.785, -8.634, 16.171], [-0.513, -2.45, 16.419], [-4.602, -2.528, 17.288], [-0.788, -4.634, 17.567], [-3.244, -6.749, 17.812], [-0.521, -8.71, 17.011], [-4.865, -4.74, 18.426], [-0.939, -6.848, 18.673], [-6.193, -0.533, 17.865], [-2.317, -2.648, 18.137], [-2.584, -4.852, 19.265], [-5.021, -6.968, 19.539], [-3.892, -0.64, 18.712], [-6.393, -2.748, 18.994], [-4.103, -2.823, 19.86], [-0.3, -4.928, 20.141], [-2.701, -7.039, 20.309], [-1.61, -0.746, 19.612], [-4.424, -5.056, 20.98], [-0.406, -7.082, 21.287], [-5.644, -0.846, 20.38], [-1.834, -2.978, 20.702]]}}], "run_times": ["structure search with the learned potential PET-MAD, 2 runs (112 to 164 atoms): 1,116 to 1,732 s each on 16 vCPUs (AMD EPYC).", "r²SCAN relaxation in our DFT code, 2 runs (112 to 164 atoms): 126 to 165 s each on 16 vCPUs (AMD EPYC, Intel Xeon).", "r²SCAN single point in our DFT code (112 atoms): 501 s on 16 vCPUs (AMD EPYC).", "r²SCAN single point in our DFT code (164 atoms): 236 s on 16 vCPUs (Intel Xeon)."]}